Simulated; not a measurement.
{"formula": "Ba2Pd2Al3", "space_group": "C2/m", "property": "vacancy", "of": {"defect": "Al vacancy", "site": ["Al", "4i", 0.1642, 0, 0.428], "charge": 0}, "method": {"name": "r²SCAN supercell, relaxed in a fixed cell", "program": "dft", "known_error": "In 25 pure metals the vacancy's energy was 0.3 eV from the measured one on average and up to 1.1 eV off; no alloy or metallic compound was checked, and of magnetic compounds only two oxides, whose O vacancies were 0.3 and 0.9 eV too high."}, "notes": ["It is in a supercell of 56 atoms that repeats every 11.6 Å.", "In the compound the chemical potential of Al is at most its element's, and wherever it is lower, the vacancy costs less by as much.", "An element's sites are numbered in the order in which the structure lists them."], "values": {"formation_energy_with_its_atom_put_in_its_element_eV": 1.7, "the_same_with_no_atom_moved_eV": 1.84, "element_as": "fcc Al (space group Fm-3m)", "change_of_net_moment_muB": 0.0}, "structure": {"cell": {"a": 12.276, "b": 4.24, "c": 7.863, "beta": 123.33}, "sites": [["Ba", "4i", 0.3683, 0, 0.2393], ["Pd", "4i", 0.3759, 0, 0.7916], ["Al", "2a", 0, 0, 0], ["Al", "4i", 0.1642, 0, 0.428]], "relaxed_in": "r²SCAN", "starting_structure": "a calculated one from the Alexandria database"}, "ground_state": {"method": "r²SCAN", "program": "dft", "energy_above_hull_meV_per_atom": 26, "magnetic_order": "none"}, "notes_on_the_results": {"notes": ["Of the sites that DFT relaxed, the cheapest is Al2.", "Relaxing moves the nearest atoms: 3 Pd by 0.08 Å outwards on average; 3 Al by between 0.10 Å inwards and 0.04 Å outwards.", "A learned potential (PET-OMat) gave DFT its first guesses, and found no other low minimum by pushing the atoms around this vacancy. Also relaxed: Al1, 0.32 eV higher (its largest move is Pd's 0.09 Å). That comparison is only on the relaxation's coarser k-points."]}, "run_times": {"this_property": ["The learned potential PET-OMat, relaxations of a supercell with a vacancy (55 atoms, 2 defect positions): 29 s on 16 vCPUs (Intel Xeon).", "r²SCAN relaxation in a fixed cell, 3 runs (12 k-points, 4 steps): from 17 s to 76 s (both of those: 55 atoms) on 16 vCPUs, summing to 2.0 min.", "r²SCAN single point, 8 runs: from 14 s (55 atoms, 12 k-points) to 2.1 min (55 atoms, 120 k-points) on 16 vCPUs, summing to 7.5 min.", "r²SCAN single point (7 atoms, 96 k-points): 12 s on 4 vCPUs (AMD EPYC).", "Together these used 2.7 vCPU-hours.", "Its runs, timed or not, include those on the perfect crystal, but not any shared ones behind its element's energy."]}}